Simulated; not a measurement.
{"film": "amorphous Hf₂Si₂O₅N₂", "guest": "Na", "method": "Plane-wave PAW DFT in our DFT code, at Γ, in fixed periodic cells with one added atom of the guest. Many starts were proposed by a learned potential, and r²SCAN found every structure here, with a cutoff of 330 eV, coarse grids and a held total spin. Energies are single points at those structures, with a free spin and the program's search for lower electronic states, in r²SCAN, r²SCAN+rVV10 and PBEsol at 570 eV, and in HSE06 and DD-PBE0 at 510 eV. (The cutoffs are smooth, and the program's warnings quote their upper ends, 10% higher.) Another method may prefer another site, spin or path than r²SCAN's. DD-PBE0 is PBE0 with 1/ε∞ of exact exchange, here 0.27. A full shell with a wide gap was tested for a magnetic state only in r²SCAN. There is no spin–orbit coupling, and no thermal or zero-point term. A cell's highest filled and lowest empty Kohn–Sham levels are given where they lie at the guest, shifted for its images, which can put them outside the gap.", "cells": "The film is modelled by 6 periodic cells, with no surface, which were chosen from 12 for a low energy, a wide gap and few dangling bonds. First the learned potential PET-MAD-S 1.6 quenched them from the melt at a median rate of about 70 K/ps, with springs to keep hot anions from pairing. r²SCAN, in an earlier build of our DFT code, then aged each by keeping whichever of over 100 local disturbances lowered it, and r²SCAN+rVV10 relaxed it to zero stress. This record uses 2 of them.", "check_against_measurements": "We found no measured energy of solution or charge level to check these against. Ten ions' bonds in silica, two silicate glasses and As₂Se₃ were a mean of 3.7% from those in X-ray absorption, and mostly too long, which missed our mark of 3%. The measured ions have compensating charges nearby, which these lack, and six are in a glass of another composition.", "known_errors": "Cells scatter by a median 0.14 eV, and in 10 trials another seed's first search moved the stablest energy by a mean of 0.15 eV (each about 6% of a typical one), and at worst by 0.65 eV. In cells four times as large, 9 energies at charge +1 moved by a mean of 0.02 eV (about 1%), 16 at +2 by 0.10 eV (2%), and 10 at higher charges by 0.25 eV (5%), and at worst by 0.53 eV. About a tenth of charged sites have a potential that is centred away from the guest, and can be further off. VASP's r²SCAN, at the same structures, differed from 21 energies of solution by a mean of 0.04 eV (1.5%). A search twice as hard found a site over 0.1 eV lower for 16 of 81 charges, and ended that much higher for 3. Real films have rarer and deeper sites, and other defects, than a few small cells do, and their density may differ.", "film_alone": {"atoms_in_a_cell": {"Hf": 20, "N": 20, "O": 50, "Si": 20}, "density_g_per_cm3": 6.31, "r²SCAN_permittivity_at_Γ_as_a_median_of_three_cells": {"static": 11.9, "optical": 3.76}, "gap_at_Γ_eV": {"r²SCAN": 3.48, "r²SCAN+rVV10": 3.44, "PBEsol": 3.03, "HSE06": 4.38, "DD-PBE0": 5.3}}, "definitions": "An energy of solution is that of moving one atom from its own crystal (bcc Na, relaxed in each semilocal method on a dense mesh), or from the vacuum, to the lowest site found in a cell. Any electrons go to or from the middle of that method's gap. A real contact sets another Fermi level, and each eV higher adds the charge × 1 eV, so a negative energy needn't mean that the metal dissolves. A charge is the whole cell's, and needn't be the guest's oxidation state. Its images are corrected by Kumagai and Oba's scheme. Charges from 0 to +1 were tried. A learned potential relaxed over 100 starts in a cell, in its voids and its bonds, and at each charge r²SCAN relaxed the lowest few and some others. The guest replaces no atom, so a slow reaction with the film could end lower. A charge has values only if r²SCAN leaves no loose electron, hole or spin in the film in at least half of the cells, though the film's own bonds may take up or give a pair of electrons. A level under 0 or over the gap lies in a band. Two of the film's atoms count as bonded up to 0.33 Å over their covalent radii's sum, unless both are Si, Ge, B or P and they share two or more N, O or C neighbours. A bond is listed as broken or made only if their distance also changes by over 0.5 Å, and a metal's contacts with metals, Si or Ge aren't listed.", "stablest_charge_at_mid-gap": {"r²SCAN": "+1", "r²SCAN+rVV10": "+1", "PBEsol": "+1", "HSE06": "+1", "DD-PBE0": "+1"}, "its_mean_energy_of_solution_eV": {"from_its_crystal": {"r²SCAN+rVV10": -1.94, "PBEsol": -1.67}, "from_the_free_atom": {"r²SCAN": -2.87, "r²SCAN+rVV10": -3.07, "PBEsol": -2.83, "HSE06": -2.77, "DD-PBE0": -2.81}}, "references'_moments_μB": {"the_free_atom": 1.0}, "methods_agree_on": {"the_sign_from_its_crystal": true, "the_sign_from_the_free_atom": true}, "by_charge": {"+1": {"mean_from_its_crystal_eV": {"r²SCAN+rVV10": -1.94, "PBEsol": -1.67}, "mean_from_the_free_atom_eV": {"r²SCAN": -2.87, "r²SCAN+rVV10": -3.07, "PBEsol": -2.83, "HSE06": -2.77, "DD-PBE0": -2.81}, "r²SCAN_lowest_sites": {"cell 1": {"from_its_crystal_eV": -1.78, "charge_correction_in_that_eV": 0.15, "film's_bonds_changed": "none", "neighbours_Å": "O 2.28, O 2.35, O 2.36, O 2.45, N 2.45, O 2.59", "guest's_Bader_charge_e": 0.88, "cell's_moment_μB": 0, "atoms_within_3.6_Å_of_the_guest_xyz": "O 0.60 0.02 2.20; O -0.33 -1.74 -1.54; O -2.23 0.46 -0.64; O -0.13 1.57 -1.88; N 2.15 -0.24 -1.15; O -1.37 -1.87 1.16; Si -1.71 1.38 -1.91; Si 1.89 1.01 2.25; Hf -0.84 -1.17 3.00; O 1.76 2.42 1.45; Hf 0.08 -3.31 -0.42; Hf 1.85 1.26 -2.49; Si 3.39 0.39 -0.22; N 3.12 0.19 1.44; O -1.97 0.53 2.81"}, "cell 2": {"charge_correction_in_that_eV": 0.19, "film's_bonds_changed": "none", "neighbours_Å": "O 2.43, O 2.46, O 2.52, N 2.81", "guest's_Bader_charge_e": 0.9, "cell's_moment_μB": 0, "atoms_within_3.6_Å_of_the_guest_xyz": "O 1.14 -0.53 -2.08; O 2.43 0.28 0.29; O -0.82 2.37 -0.18; N 1.06 1.72 1.95; N 1.37 -1.67 2.06; N -1.71 -1.22 2.18; Si 2.63 -1.17 1.05; Si 2.38 1.77 0.94; O 0.31 1.96 -2.49; O -2.00 1.65 1.86; Si -0.18 -1.43 2.91; N 2.53 -2.18 -0.35; Si 0.76 0.61 -3.22; Si 2.49 -1.45 -1.88; Hf -2.85 1.99 -0.08; Hf -0.54 3.04 1.83"}}}}, "charges_with_no_value": {"0": "In r²SCAN an electron lies in the film, away from the guest, in most or all of the cells."}, "run_times": ["the guest's starting places, by geometry alone, 2 runs: 8 to 11 s each on 4 vCPUs (AMD EPYC 9755).", "relaxations with a learned potential, and not DFT, 8 runs (111 atoms): 4 to 32 s each on one shared H100.", "relaxations at each charge, in r²SCAN at the searches' cutoff, in our DFT code, 2 runs (111 atoms): 36 to 61 s each on one H100.", "single points in r²SCAN, then r²SCAN+rVV10, then PBEsol, with the search for lower states, in our DFT code, 4 runs (110 to 111 atoms): 100 to 196 s each on 8 vCPUs (AMD EPYC, AMD EPYC 9755).", "single points in HSE06, then DD-PBE0, with the search for lower states, in our DFT code, 2 runs (110 atoms): 17 to 23 s each on one H200.", "single points in HSE06, then DD-PBE0, with the search for lower states, in our DFT code, 2 runs (111 atoms): 18 to 22 s each on one H100.", "relaxations of the film with the guest taken out, in r²SCAN at the searches' cutoff, in our DFT code, 2 runs (110 atoms): 56 to 57 s each on 4 vCPUs (AMD EPYC 9755).", "the free atom in r²SCAN, in our DFT code (1 atoms): 24 s on 8 vCPUs (AMD EPYC).", "the free atom in r²SCAN+rVV10, in our DFT code (1 atoms): 30 s on 8 vCPUs (AMD EPYC).", "the free atom in PBEsol, in our DFT code (1 atoms): 10 s on 8 vCPUs (AMD EPYC).", "the free atom in HSE06, in our DFT code (1 atoms): 23 s on 8 vCPUs (AMD EPYC).", "the free atom in DD-PBE0, in our DFT code (1 atoms): 23 s on 8 vCPUs (AMD EPYC).", "the guest's own crystal, relaxed in r²SCAN, in our DFT code (1 atoms): 10 s on 8 vCPUs (AMD EPYC).", "the guest's own crystal, relaxed in r²SCAN+rVV10, in our DFT code (1 atoms): 10 s on 8 vCPUs (AMD EPYC).", "the guest's own crystal, relaxed in PBEsol, in our DFT code (1 atoms): 8 s on 8 vCPUs (AMD EPYC)."]}